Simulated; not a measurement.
{"formula": "SnS2", "space_group": "P-3m1", "property": "the electronic and static permittivities, Born charges and optical vibrations at Γ", "method": {"name": "the dielectric response, starting from the crystal as relaxed in r²SCAN0", "program": "our DFT code", "run_in": "r²SCAN0", "as_run": ["Our DFT code calculated the response to a field and the vibrations at Γ by perturbation theory in r²SCAN0, for the relaxed crystal."], "by_quantity": ["birefringence: r²SCAN0, of the electrons alone, at long wavelengths; in size", "refractive index: r²SCAN0, of the electrons alone, at long wavelengths"], "in_general": "Perturbation theory gives the electronic permittivity and, except in most magnets, the Born charges. Where it can't take the ground state's functional, another stands in. Harmonic vibrations give the ions' part. Against measurements, r²SCAN's electronic permittivity was typically 5% off (HSE06's 2%), at worst 31% high or 66% low, and the top frequency 3%. Across 120 crystals, r²SCAN's static permittivity was typically 4% off below 20, and 21% above. Our DFT code gives the electrons' response and force constants. A repeat uses VASP. Our own scripts take slopes where runs give only forces or Berry phases, impose symmetry and sum rules, find the modes, and apply Gonze and Lee's formulas."}, "notes": ["Our DFT code calculated the response to a field and the vibrations at Γ by perturbation theory in r²SCAN0, for the relaxed crystal."], "values": {"electronic_permittivity": 5.47, "static_permittivity": 11.4, "refractive_index": 2.339, "birefringence": 0.575, "lowest_optical_vibration_at_Γ_in_cm⁻¹": 209, "highest_vibration_at_Γ_without_the_longitudinal_shift_in_cm⁻¹": 359, "highest_vibration_at_Γ_with_the_longitudinal_shift_in_cm⁻¹": 374}, "structure": {"cell": {"a": 3.651, "c": 6.299}, "sites": [["Sn", "1a", 0, 0, 0], ["S", "2d", "1/3", "2/3", 0.2286]], "relaxed_in": "r²SCAN0", "starting_structure": "a measured one from the Crystallography Open Database"}, "notes_on_the_results": {"notes": ["Electronic permittivity ε∞, with the ions held: 6.32 in the plane of a and b and 3.76 along c, with a mean of 5.47. Well below the gap and above the vibrations, the mean gives a refractive index of 2.339, and the birefringence is 0.575, with the lower index for a field along c.", "Born charges in e, as means over directions: Sn +3.85 (principal values +1.58, +4.99 and +4.99), S −1.93 (principal values −2.49, −2.49 and −0.79).", "Static permittivity, with the ions free and the cell held: 15.1 in the plane of a and b and 4.08 along c, with a mean of 11.4. Of the 5.97 that the ions add to the mean, 5.87 comes from the vibration at 214 cm⁻¹ (kinetic energy 65% S and 35% Sn). The polar vibrations' mean frequency, weighted by what each adds and taken over inverse squares, is 216 cm⁻¹.", "Optical vibrations at Γ, without the longitudinal shift, in cm⁻¹: 209 (×2), 214* (×2), 328, 359*. Those marked * are infrared-active. The lowest one's kinetic energy is 100% S, and the highest one's 65% S and 35% Sn. With the field that a long polar wave brings, the highest frequency in any direction is 374 cm⁻¹."]}, "run_times": {"this_calculation": ["Our DFT code, r²SCAN0 DFPT Γ-point phonons with their ground state (3 atoms, 243 k-points): 8.5 min on 16 vCPUs (Intel Xeon).", "Our DFT code, r²SCAN0 single point (3 atoms, 75 k-points): 5 s on 16 vCPUs (Intel Xeon).", "Our DFT code, r²SCAN0 DFPT permittivity and Born charges with their ground state, 2 runs (3 atoms): 28 s (75 k-points) and 1.8 min (288 k-points) on 16 vCPUs (Intel Xeon).", "Together these used 2.9 vCPU-hours."]}}